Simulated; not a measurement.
{"formula": "Cu2HgGeTeSe3", "space_group": "Cm", "property": "a calculation that gave no result", "of": {"calculation": "the electrons' response", "settings": {"functional": "hse06"}}, "method": {"name": "the electrons' response in HSE06, for the crystal as relaxed in r²SCAN+rVV10", "program": "dft"}, "notes": ["The remaining notes are on the crystal's structure and ground state.", "The ground state's two gaps alone don't show whether spin–orbit coupling has inverted the bands.", "r²SCAN+rVV10 puts Cu's and Ag's filled d levels too high, so such a compound's gap is typically 0.6 to 1.1 eV too narrow, and can close."], "structure": {"cell": {"a": 8.31, "b": 8.282, "c": 6.941, "beta": 126.05}, "sites": [["Cu", "4b", 0, 0.236, 0], ["Hg", "2a", 0.49, 0, 0.483], ["Ge", "2a", 0.9752, 0, 0.4796], ["Te", "2a", 0.3611, 0, 0.7716], ["Se", "2a", 0.8885, 0, 0.7549], ["Se", "4b", 0.3536, 0.2706, 0.2137]], "relaxed_in": "r²SCAN+rVV10", "starting_structure": "a calculated one from the Open Quantum Materials Database"}, "ground_state": {"method": "r²SCAN+rVV10", "program": "dft", "energy_above_hull_meV_per_atom": 25, "magnetic_order": "none"}, "notes_on_the_results": {"notes": ["The hybrid's run starts from a semilocal one with whole bands filled, and that did not reach self-consistency, as can happen where it has no gap."]}, "run_times": {"this_calculation": ["HSE06 single point (8 atoms, 45 k-points): 40 s on 16 vCPUs (AMD EPYC).", "HSE06 DFPT permittivity and Born charges with their ground state, with its SCF unconverged, 2 runs (8 atoms, 45 k-points): 20 to 38 s each on 16 vCPUs (AMD EPYC).", "Together these used 26 vCPU-minutes."]}}